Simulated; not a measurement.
{"film": "amorphous InGaZnO₄", "defect": "one added H", "series": "Added H atoms in amorphous InGaZnO₄, from site to site", "method": "Plane-wave PAW DFT in our DFT code, at the one k-point (¼, ¼, ¼) and at the film's own fixed lattice. r²SCAN found the structures, with the middle of a smooth cutoff at 330 eV in the searches and then at 540 eV. HSE06, DD-PBE0 and HISS are single points at those structures, at 510 eV. DD-PBE0 has 1/ε∞ = 0.276 of exact exchange, by the film's calculated ε∞, and HISS is a double range-separated hybrid. An even number of electrons was relaxed without spin, and then tested for a lower magnetic state in r²SCAN, but in the hybrids only at saddles with a narrow gap. \"HSE06, relaxed\" is no single point, but has each structure converged again in HSE06. At each charge DFT relaxed starting structures about the site, and for a full shell that stayed there a learned potential proposed more. The lowest form at the site was taken, which needn't be the lowest in the cell. Where hops were searched, it then settled, step by step, into any lower minimum that it reaches with its electrons kept, either over less than 0.2 eV or, if that minimum is no hop away, by a way no higher than its lowest hop. Values are for the settled form unless they say otherwise. H was searched throughout one sphere, of radius 3.5 Å about an O, so its forms lie at different places. At +1 it's a hydroxyl. At −1 it was searched as H⁻ on metal, and separately as a hydroxyl beside two electrons that metals trap within 4.2 Å of the H, and a level takes the lower of those in each method unless it says otherwise. That second search mostly began by drawing two metals together as the O between them made way. It had no learned potential, hops or settling, so how fast its form arises is unknown, and charge 0 wasn't started from it. A formation energy has the Fermi level at the conduction edge, counts O from ½O₂ and H from ½H₂ at rest, and has Kumagai and Oba's correction for a charge's images. A level (q/q′) is the Fermi level at which those charges tie. Levels are counted from the same method's conduction edge in the perfect cell, with its atoms at rest, so a negative one is in the gap and a positive one in the band. That edge is at Γ, from a 2×2×2 mesh. Electrons that spread over more than a quarter of the atoms are the band's, and give no value. Atoms' shares and charges, lengths and harmonic wavenumbers are r²SCAN's. A free energy adds the ideal gas and three modes for each atom that comes or goes, and no other change in the film's vibrations or edges. To see whether the glass itself had relaxed, each full shell's form was undone, with any missing O put back in the best of up to 25 holes. A form one hop away wasn't, and may include such a gain. It's the end of one of the lowest few hops, and others may end lower. In, Ga and Zn count as bonded to O within 2.65, 2.35 and 2.5 Å, and to H within 2.45, 2.2 and 2.25. A bond to O is broken or made if it passes that by 0.15 Å on both sides. Coordinates are in Å from the O, the vacant site, the H or the middle of two H.", "film's_making": "The film is modelled by 8 cubic, periodic and stoichiometric cells of 168 atoms, with no surface and no hydrogen of their own. A learned potential cooled each from a melt, at 10 K/ps from 1,900 to 700 K, at no pressure. r²SCAN relaxed the cells to zero pressure, though a cube keeps a shear stress of about 1 GPa, and aged them: it put a vacancy (neutral, and +2) or a proton at each O, or a hydride beside each metal atom, relaxed, undid that and relaxed again, and kept any form that was over 0.04 eV lower with no O–O or metal–metal bond. A wider search can still find lower ones. A sputtered or ALD film isn't made so, and its structure may differ.", "known_errors": "At 34 sites r²SCAN's search was repeated with twice the effort and another seed. Of their 60 forms, 49 kept their energy within 0.05 eV. Seven came out lower, by up to 0.4 eV (about 30% of r²SCAN's gap), and four higher, by up to 0.75. Forms in five compositions were relaxed again in cells eight times as large, in r²SCAN at the lower cutoff and with no new search. Some bare vacancies then gave their electrons to the band, and fell by 0.4 to 1.5 eV (30% of r²SCAN's gap or more), so the small cell can hold forms that a film wouldn't. They were all three neutral ones whose filled level lay within 0.3 eV of the conduction edge, three of 13 from there to 0.7, and seven of nine at +1 within 0.6, but none of 13 deeper forms. With electrons kept at the defect, 39 levels moved by 0.05 eV (root mean square; 4% of that gap), and 81 formation energies by 0.06, but 20 others, in which more than five atoms move over 0.5 Å, by 0.18 (15%). At the same structures, 16 r²SCAN levels differed in VASP by 0.04 eV, and 40 formation energies by 0.07 (root mean squares; 3 and 5% of the gap). From each method's conduction edge, 29 levels lay on average 0.57 eV higher in r²SCAN than in the RPA with G₀W₀'s edge, and 0.40 higher in HSE06 (19 and 14% of G₀W₀'s gap). DD-PBE0's and HISS's differed from the RPA's by 2 and 5% of it (root mean squares), though their gaps are 17% wider. Those tests were made before the hydroxyl was searched at −1. With about twice the starts its energy stayed within 0.05 eV at 17 of 24 sites, fell at six, by up to 0.3 eV (about 25% of r²SCAN's gap), and rose at one, by 0.4. A site then also starts from the whole cell's other minima, which lowered about one in eight, by a median of 0.3 eV and up to 1.2. Others may be missed by as much. In cells eight times as large, 20 forms with two electrons trapped beside one H were relaxed again too. Five of the nine whose filled level lay over r²SCAN's conduction edge or within 0.3 eV of it gave them to the band, but none of 11 deeper ones. With their electrons kept, their levels moved by 0.05 eV (root mean square; 3% of r²SCAN's gap). With the hydroxyl, 13 r²SCAN levels differed in VASP by 0.02 eV (2% of the gap), and 11 lay on average 0.57 eV over the RPA's, HSE06's 0.36 over, DD-PBE0's 0.04 under and HISS's 0.06 over (19, 12, 1 and 2% of G₀W₀'s gap). The correction for images puts its whole charge at the H, which by a model of two point charges lowers its level by about 0.02 eV.", "lab_check": "We found no measured thermodynamic level or formation energy of this defect in an amorphous film, so those and their trends with composition are unchecked. r²SCAN and HSE06 make H a shallow donor in crystalline ZnO, In₂O₃ and β-Ga₂O₃, as H or muonium is observed to be, while DD-PBE0 and HISS put its (+1/−1) level 0.3 eV under β-Ga₂O₃'s conduction edge. In dense amorphous InGaZnO₄ each method makes the lowest H⁺ stabler than the lowest H⁻ up to the conduction edge, in all eight cells, and in HSE06 no neutral atom was stable at any of 58 sites, as measured carriers and muons imply. A hydroxyl beside two trapped electrons, which was searched after that check, is stabler than the cell's lowest H⁺ at the edge in one of them in DD-PBE0 and HISS, and in none in r²SCAN or HSE06. With no bar set, H⁻'s filled level there (at the 50 or so sites where it stood out from the valence band) was on average 27% shallower in HSE06 than a measured state that grows with H but may be OH's, and 3 to 6% deeper in HISS and DD-PBE0. Five of hydrogen's harmonic wavenumbers in crystalline ZnO and In₂O₃ were 5.3% from measured ones in r²SCAN (root mean square, with the stretches' anharmonicity taken out), which just misses our bar of 5%. HSE06's gap of amorphous InGaZnO₄ is 21% under measured ones, and DD-PBE0's and HISS's are 8 to 9% over.", "cell": {"atoms": "In24 Ga24 Zn24 O96", "side_Å": 12.84, "film's_density_g/cm³": 5.84}, "site": "cell 5, site 152, an O that was chosen at random, apart from its cell's others", "cell's_gap_eV": {"r²SCAN": 1.36, "HSE06": 2.48, "DD-PBE0": 3.43, "HISS": 3.39, "HSE06, relaxed": 2.52}, "calculated_static_permittivity_in_the_correction": 13.1, "charges": [{"charge": "+1", "starting_structures": "58, of which 12 went to another place or bonding", "hydrogen_is": "a hydroxyl", "hydrogen": [{"nearest_O_Å": 0.991, "next_O_Å": 1.7, "between_those_O_Å": 2.64, "nearest_O's_metals": "Ga at 1.87 Å (4 O), In at 2.21 Å (6 O)", "Bader_charge_e": 0.6}], "from_the_chosen_site_Å": 3.85, "film's_change": {"furthest_move": "O by 0.44 Å", "bonds_broken": "1 In–O"}, "atoms_within_3.5_Å_xyz": "H 0.00 0.00 0.00; O -0.51 0.12 -0.84; O 0.56 0.38 1.56; Ga -2.23 -0.58 -0.60; Ga -0.85 -0.61 2.22; In 0.20 2.35 0.84; In 1.06 0.62 -2.31; O 1.69 2.02 -0.71; O -2.44 -0.32 1.25; O 2.68 -0.63 -1.47; Zn 3.17 0.84 -0.16; O -2.08 -2.41 -0.91; O -1.39 3.04 -0.34; O -0.59 -2.38 2.43; O 0.01 -0.89 -3.36", "H's_wavenumbers_cm⁻¹": [3159, 1262, 803], "formation_energy_eV": {"r²SCAN": -0.68, "HSE06": -0.54, "DD-PBE0": -0.15, "HISS": -0.23, "HSE06, relaxed": -0.5}, "of_which_the_images'_correction_in_r²SCAN_eV": 0.11, "a_lower_form_one_hop_away": {"hop": "the proton moves to another O", "barrier_in_r²SCAN_eV": 0.47, "formation_energy_eV": {"r²SCAN": -1.11, "HSE06": -0.85, "DD-PBE0": -0.45, "HISS": -0.46, "HSE06, relaxed": -0.79}}, "to_add_for_a_free_energy_eV": {"for its H, against 0.05 bar of H₂": {"250 °C": 0.57}}}, {"charge": "0", "searched_without": "any start from the hydroxyl beside trapped electrons, which with one electron may be a form too, and the lowest", "starting_structures": "2, of which 2 gave electrons to the conduction band", "no_form": "r²SCAN found none here, and the hybrids weren't tried."}, {"charge": "−1", "searched_as": "H⁻ on metal", "starting_structures": "45, of which 7 went to another place or bonding and 13 gave electrons to the conduction band", "hydrogen_is": "H on metal", "hydrogen": [{"nearest_O_Å": 2.431, "its_metals": "Zn at 1.71 Å (4 O), In at 1.86 Å (5 O)", "Bader_charge_e": -0.44}], "from_the_chosen_site_Å": 3.01, "film's_change": {"furthest_move": "O by 1.67 Å", "move_over_0.5_Å": "2 O", "bonds_broken": "1 In–O and 1 Zn–O", "bonds_made": "1 In–O and 1 Ga–O"}, "atoms_within_3.5_Å_xyz": "H 0.00 0.00 0.00; Zn 0.98 -0.96 1.02; In -1.37 0.79 -0.97; O 0.00 0.50 2.38; Zn 1.51 -0.61 -1.99; O 0.07 0.56 -2.60; O 1.83 -1.89 -0.57; O -1.91 -1.33 -1.39; O 2.26 1.83 -0.03; O -2.59 1.44 0.66; O 0.01 -2.32 2.20; O -0.48 2.90 -1.30; Zn -1.49 2.00 2.25; Ga -2.63 -2.09 0.13; O 2.96 -0.72 1.57", "H's_wavenumbers_cm⁻¹": [1660, 718, 536], "highest_filled_Kohn–Sham_level_with_over_8%_on_H,_where_near_or_over_the_valence_edge_eV": {"r²SCAN": -1.19, "HSE06": -2.17, "DD-PBE0": -3.09, "HISS": -2.97, "HSE06, relaxed": -2.22}, "formation_energy_eV": {"r²SCAN": 1.58, "HSE06": 1.55, "DD-PBE0": 1.17, "HISS": 1.38, "HSE06, relaxed": 1.52}, "of_which_the_images'_correction_in_r²SCAN_eV": 0.07, "to_add_for_a_free_energy_eV": {"for its H, against 0.05 bar of H₂": {"100 °C": 0.29}}}, {"charge": "−1", "searched_as": "a hydroxyl beside two trapped electrons", "starting_structures": "96, of which 56 gave electrons to the conduction band, 14 went to another place or bonding and 4 trapped their charge elsewhere in the film", "hydrogen_is": "a hydroxyl", "hydrogen": [{"nearest_O_Å": 0.974, "next_O_Å": 2.08, "between_those_O_Å": 2.83, "nearest_O's_metals": "Ga at 1.91 Å (4 O), In at 2.21 Å (6 O)", "Bader_charge_e": 0.61}], "trapped_electrons": {"of_the_highest_filled_level": "Ga with 3 O has 22% (and gains 0.70 e), In with 4 O has 12% (and gains 0.36 e)", "closest_of_those_metals": "Ga–In at 2.74 Å, against 5.09 in the perfect film"}, "from_the_chosen_site_Å": 3.48, "film's_change": {"furthest_move": "Ga by 1.95 Å", "move_over_0.5_Å": "1 Ga, 1 Zn, 3 O and 2 In", "bonds_broken": "2 In–O, 2 Ga–O and 1 Zn–O", "bonds_made": "1 In–O and 1 Ga–O"}, "atoms_within_3.5_Å_xyz": "H 0.00 0.00 0.00; O -0.71 0.12 -0.66; O 0.38 0.90 1.83; O 1.49 -1.73 -0.09; Ga -0.15 -0.11 -2.47; Ga -0.63 2.36 1.09; In -2.62 -0.52 0.25; Zn 0.18 -2.51 1.01; O -1.39 -1.71 1.72; Ga 2.61 -0.48 -0.97; O 1.62 0.41 -2.41; O -2.26 1.13 1.52; O 2.79 1.10 -0.01; In -1.10 -0.06 3.01; O -0.19 -1.95 -2.80", "H's_wavenumbers_cm⁻¹": [3569, 1018, 595], "trapped_electrons'_Kohn–Sham_level_eV": {"r²SCAN": -0.17, "HSE06": -0.71, "DD-PBE0": -1.54, "HISS": -1.19, "HSE06, relaxed": -0.84}, "formation_energy_eV": {"r²SCAN": 1.27, "HSE06": 1.1, "DD-PBE0": 0.72, "HISS": 0.85, "HSE06, relaxed": 1.06}, "of_which_the_images'_correction_in_r²SCAN_eV": 0.08, "relaxed_at_+1,_in_r²SCAN_at_the_lower_cutoff": {"over_the_form_given_at_+1_eV": 1.23, "film's_furthest_atom_from_its_first_place_Å": 1.5}}], "level_(+1/−1)_from_the_conduction_edge_eV": {"r²SCAN": 0.97, "HSE06": 0.82, "DD-PBE0": 0.44, "HISS": 0.54, "HSE06, relaxed": 0.78}, "that_level_with_each_form_at_−1_eV": {"searched as H⁻ on metal": {"r²SCAN": 1.13, "HSE06": 1.04, "DD-PBE0": 0.66, "HISS": 0.8, "HSE06, relaxed": 1.01}, "searched as a hydroxyl beside two trapped electrons": {"r²SCAN": 0.97, "HSE06": 0.82, "DD-PBE0": 0.44, "HISS": 0.54, "HSE06, relaxed": 0.78}}, "that_level_with_the_lower_forms_one_hop_away_eV": {"r²SCAN": 1.19, "HSE06": 0.98, "DD-PBE0": 0.59, "HISS": 0.66, "HSE06, relaxed": 0.93}, "stable_charge_at_the_conduction_edge,_before_any_hop": {"r²SCAN": "+1", "HSE06": "+1", "DD-PBE0": "+1", "HISS": "+1", "HSE06, relaxed": "+1"}, "those_methods_agree_on_it": true, "notes": ["At charge +1, it settled outside the places or the bonding that were searched, and the values are for where it went.", "In the second form at −1, in r²SCAN, the highest filled level lies over the conduction edge or within 0.3 eV of it, so in a larger cell the band may take its electrons.", "In the second form at −1, the film doesn't go back once the defect is undone, but in r²SCAN stays 0.30 eV over where it began."], "note_on_the_runs": "A run of rough relaxations has up to four, with the time of all and the steps of the longest.", "run_times": ["rough r²SCAN relaxations of a search, in our DFT code, 49 runs (168 to 169 atoms): 52 to 2,472 s each on 4 vCPUs (AMD EPYC, AMD EPYC 9755, Intel Xeon).", "relaxations with a learned potential, and not DFT, 2 runs (169 atoms): 6 to 8 s each on one shared H100.", "rough r²SCAN relaxations of a search, in our DFT code, 12 runs (168 to 169 atoms): 41 to 413 s each on 8 vCPUs (AMD EPYC, Intel Xeon).", "r²SCAN relaxation and single point, in our DFT code, 4 runs (168 to 169 atoms): 173 to 364 s each on 8 vCPUs (AMD EPYC).", "single points in HSE06, DD-PBE0, HISS, with the search for lower states, in our DFT code, 3 runs (168 to 169 atoms): 39 to 46 s each on one H200.", "HSE06 relaxation and single point, in our DFT code, 2 runs (169 atoms): 24 to 26 s each on one H100.", "r²SCAN force constants by finite differences, in our DFT code, 3 runs (169 atoms): 200 to 868 s each on 8 vCPUs (AMD EPYC, Intel Xeon).", "HSE06 relaxation and single point, in our DFT code, 2 runs (168 to 169 atoms): 19 to 24 s each on one H200.", "the molecule H₂ in each method, in our DFT code (2 atoms): 114 s on 8 vCPUs (AMD EPYC).", "single points in HSE06, DD-PBE0, HISS, with the search for lower states, in our DFT code (169 atoms): 50 s on one H100.", "r²SCAN relaxation and single point, in our DFT code (168 atoms): 12 s on one H200.", "single points in r²SCAN, HSE06, DD-PBE0, HISS, with the search for lower states, in our DFT code (168 atoms): 130 s on one H100.", "single points in HSE06, with the search for lower states, in our DFT code (168 atoms): 35 s on one H200."]}